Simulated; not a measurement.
{"formula": "K4P2O7", "space_group": "P6_3/mmc", "property": "effective masses", "method": {"name": "r²SCAN without spin–orbit coupling or phonons, as the bare bands' conductivity masses, averaged over each edge's carriers at 300 K", "program": "The DFT code and BoltzTraP2 26.3.1", "known_error": "We have no test on bands as narrow as its holes', whose masses depend strongly on the functional, and whose real carriers often hop as small polarons, while in our tests the electrons' masses of 12 semiconductors were 8% off HSE06's."}, "notes": ["A carrier's mass is the harmonic mean over directions.", "The distance to the next band is the least at one k-point, among the states within 0.1 eV of the edge.", "Values are capped at 50 mₑ. A heavier mass is only rough, and the interpolation's noise can make it far too light.", "The remaining notes are on the crystal's structure and ground state.", "A real form can lie above another if it is made at high pressure or temperature. DFT can also misrank two forms, as r²SCAN puts rutile above anatase, and hcp Co above bcc.", "The gap in r²SCAN is typically 20 to 30% too narrow, by our tests."], "caution": "The crystal's structure or ground state is in some doubt; see the notes after the results.", "values": {"electron_mass_mₑ": 0.63, "electron_masses_by_direction_mₑ": {"in the ab plane": 0.65, "along c": 0.6}, "electron_density_of_states_mass_mₑ": 0.63, "effective_density_of_conduction_states_at_300_K_per_cm3": 1.2e+19, "conduction_bottom_at": "Γ", "distance_to_the_next_conduction_band_eV": 0.37, "hole_mass_mₑ": 3.6, "hole_masses_by_direction_mₑ": {"in the ab plane": 2.5, "along c": "over 50"}, "hole_density_of_states_mass_mₑ": 5.3, "effective_density_of_valence_states_at_300_K_per_cm3": 3.1e+20, "valence_top_at": "Γ", "distance_to_the_next_valence_band_eV": 0.0}, "structure": {"cell": {"a": 5.917, "c": 14.883}, "sites": [["K", "2a", 0, 0, 0], ["K", "2b", 0, 0, 0.25], ["K", "4f", "1/3", "2/3", 0.5794], ["P", "4f", "1/3", "2/3", 0.1421], ["O", "2c", "1/3", "2/3", 0.25], ["O", "12k", 0.1909, 0.3818, 0.1136]], "relaxed_in": "r²SCAN", "starting_structure": "a calculated one from the Materials Project"}, "ground_state": {"method": "r²SCAN", "program": "dft", "energy_above_hull_meV_per_atom": 23, "magnetic_order": "none"}, "notes_on_the_results": {"notes": ["Holes, whose edge lies at Γ: 2.45 mₑ in the ab plane and 180 along c, with a harmonic mean of 3.64. Their density-of-states mass, with all bands and valleys, is 5.32 mₑ. At the edge's own wavevector, the next band lies 0.01 eV lower. Among the states within 0.1 eV of the edge, that vertical distance falls to zero.", "The remaining notes are on the crystal's structure and ground state.", "The crystal lies 23 meV per atom above another structure of this formula, one built by analogy with a form of K₃LiP₂O₇, in space group C2."]}, "run_times": {"this_property": ["r²SCAN single point with band energies, 6 runs (26 atoms, 32 k-points): from 9 s (bands at 16 k-points) to 28 s (bands at 320 k-points) on 16 vCPUs (AMD EPYC), summing to 1.9 min.", "BoltzTraP2, band interpolation and Boltzmann transport (26 atoms, 10 bands, 110 irreducible k-points): 11 s on 4 vCPUs (AMD EPYC).", "Together these used 30 vCPU-minutes."]}}